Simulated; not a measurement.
{"formula": "CaY2SnO6", "space_group": "R3", "property": "electric field gradients and quadrupole couplings", "method": {"name": "r²SCAN", "program": "dft", "known_error": "In our tests on 74 crystals, 83 quadrupole couplings of various elements lay typically 10% from the measured ones, and within 25% four times in five, though small ones can be far off."}, "notes": ["The gradients are for atoms at rest. Vzz is the tensor's principal value of largest size. A coupling is the size of eQVzz/h, for the isotope's tabulated quadrupole moment Q (Stone, IAEA, INDC(NDS)-0833, 2021). A site's number counts its element's sites in the structure's order.", "Spin–orbit coupling is left out, which can move the gradients at and beside Sn. In our tests it moved some heavy elements' by next to nothing, and Bi's in Bi₂Se₃ by over half.", "The remaining notes are on the crystal's structure and ground state.", "The gap in r²SCAN is typically 20 to 30% too narrow, by our tests."], "structure": {"cell": {"a": 5.678, "c": 14.918}, "sites": [["Ca", "3a", 0, 0, 0], ["Y", "3a", 0, 0, 0.2184], ["Y", "3a", 0, 0, 0.7219], ["Sn", "3a", 0, 0, 0.5111], ["O", "9b", 0.0051, 0.3704, 0.7792], ["O", "9b", 0.0553, 0.6689, 0.2723]], "relaxed_in": "r²SCAN", "starting_structure": "a calculated one from the Alexandria database"}, "values": {"sites": {"Ca": {"Vzz_1e21_V_per_m2": 2.04, "asymmetry": 0.0, "isotope": "43Ca", "quadrupole_coupling_size_MHz": 2.01, "highest_NQR_line_MHz": 0.431}, "Y1": {"Vzz_1e21_V_per_m2": 9.23, "asymmetry": 0.0}, "Y2": {"Vzz_1e21_V_per_m2": 3.54, "asymmetry": 0.0}, "Sn": {"Vzz_1e21_V_per_m2": 1.19, "asymmetry": 0.0}, "O1": {"Vzz_1e21_V_per_m2": 6.21, "asymmetry": 0.14, "Vzz_axis": "towards a neighbouring Sn", "isotope": "17O", "quadrupole_coupling_size_MHz": 3.84, "highest_NQR_line_MHz": 1.15}, "O2": {"Vzz_1e21_V_per_m2": 4.43, "asymmetry": 0.45, "Vzz_axis": "towards a neighbouring Sn", "isotope": "17O", "quadrupole_coupling_size_MHz": 2.74, "highest_NQR_line_MHz": 0.794}}}, "ground_state": {"method": "r²SCAN", "program": "dft", "energy_above_hull_meV_per_atom": 58, "magnetic_order": "none"}, "notes_on_the_results": {"notes": ["By Löwdin's projections, O1's p orbital along the axis of Vzz holds 1.59 electrons, and the two across it 1.74 each on average; O2's p orbital along the axis of Vzz holds 1.62 electrons, and the two across it 1.72 each on average. These counts move charge from anions to cations, so they compare only between sites with like neighbours, and to about 0.03 electron. In our tests an imbalance of under 0.2 electron followed the gradient poorly."]}, "run_times": {"this_property": ["r²SCAN single point with electric field gradients (10 atoms, 320 k-points): 12 s on 4 vCPUs (AMD EPYC).", "r²SCAN single point (10 atoms, 320 k-points): 19 s on 4 vCPUs (AMD EPYC).", "Together these used 2.1 vCPU-minutes."]}}